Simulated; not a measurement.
{"property": "how strain changes a hop's barrier", "host": "rock-salt MgO", "formula": "MgO", "defect": "an interstitial Au", "symbol": "Au_i", "method": "Plane-wave PAW DFT, in a supercell of 160 sites with one k-point away from Γ, Gaussian smearing of 0.01 eV and no symmetry, at 0 K and without vibrations, dispersion or spin–orbit coupling. The starts are the lowest form and the highest saddle of the lowest path for long-range travel that a search with elastic bands had found in r²SCAN, without strain and with an older build. r²SCAN relaxed the atoms to 0.005 eV/Å without strain, and to 0.01 at each strain of the series. The saddle, to twice those forces, came from a minimum-mode search that tested its curvature and order once but not its ends, and was mostly followed by relaxations across that mode and our own Newton steps along it. HSE06 and PBEsol each moved the atoms again, without strain. Each method has its own lattice and elastic constants, and its cutoff's middle is 570 eV in r²SCAN, 510 eV in HSE06 and 510 eV in PBEsol. Each relaxed cell was searched for lower electronic states. A strained one starts from the unstrained structure and magnetic order, so another form may come lower under strain. Dipoles come from the stress less the perfect supercell's, averaged over the defect's own symmetry. Charged formation energies have Kumagai and Oba's correction, with r²SCAN's static permittivity and its slope in the strain. Their dipoles take the band edge's own slope, in place of the program's estimated offset. A barrier is a plain difference of energies.", "known_error": "This kind missed its check against measurements. The main methods missed five measured migration volumes, all small, by 93% of their mean size on average. Only one was in a host with a gap, germanium, where r²SCAN has the right sign but over twice the size. No saddle's anisotropy was checked. A migration volume can depend on the supercell's size, mostly in oxides and Ge. In r²SCAN a larger supercell changed 13 of 77 migration volumes by over 10% and 0.5 Å³, with a median of 19% among those. Ten of them were among the 32 in oxides, and two among the five in Ge.", "definitions": "Strain and stress are positive in tension. The conventional cell's a lies along x and its b in the plane of x and y, and tensors are listed as xx, yy, zz, yz, xz and xy. The elastic dipole is minus the formation energy's slope in the strain, with the atoms' chemical potentials fixed. The relaxation volume is that energy's slope in the pressure, where 1 Å³ is 6.24 meV/GPa. It's the crystal's change of volume at a fixed number of sites. An atom's listed neighbours are only its nearest, and may leave out bonds that are over about a tenth longer. A charged defect's values depend on where its electrons go, and have the Fermi level tied to the valence band's top unless they name the conduction band. Where a strain splits either edge, dipoles and slopes take its mean. The barrier is the saddle's energy over the lowest form's, which needn't lie beside it, and leaves out the defect's formation. The migration dipole is the saddle's less the mean over the lowest form's orientations, and a positive migration volume means that pressure raises the barrier. Under biaxial strain the crystal is a film on the named plane with a free face, and under uniaxial stress a bar along the named direction with free sides, both by linear elasticity. Slopes are for the printed orientation under each equivalent plane or direction. The series takes at each sign the one that lowers the energy most, as if the defect could turn, and does so for the form and the saddle separately, so it gives the easiest copy of this hop, which needn't be enough for long-range travel. The barrier's slopes hold only while a strain splits the lowest form's orientations by less than kT.", "notes": ["In its lowest form the added Au has taken a site of O, and the lattice nearby has made room for the O that it ousted.", "Another saddle on the path lay within 0.15 eV of this one, and could become the highest under strain.", "This charge needn't be the stable one at a given Fermi level."], "host_crystal": {"space_group": "Fm-3m", "a_b_c_Å": {"r²SCAN": [4.204, 4.204, 4.204], "HSE06": [4.202, 4.202, 4.202], "PBEsol": [4.215, 4.215, 4.215]}, "volume_per_atom_Å3": {"r²SCAN": 9.29, "HSE06": 9.27, "PBEsol": 9.36}, "bulk_modulus_GPa": {"r²SCAN": 167, "HSE06": 167, "PBEsol": 157}, "elastic_constants_in_r²SCAN_GPa": {"C11": 310, "C12": 95, "C44": 157}, "band_gap_eV": {"r²SCAN": 5.69, "HSE06": 6.55, "PBEsol": 4.62}, "gap_under_pressure_meV_per_GPa": {"r²SCAN": 61.2, "HSE06": 64.5, "PBEsol": 61.0}}, "lowest_form": {"charge": -1, "net_spin_μB": 0, "structure_in_r²SCAN": {"point_group_within_0.1_Å": "m", "in_words": "One Au has 6 Mg at 2.37 to 2.63 Å, 4 O at 2.70 to 2.81 Å and 1 Mg at 3.02 Å, and lies 0.54 Å from a site of O, which in the perfect crystal has 6 neighbours at a mean 2.10 Å. One O lies between the sites, with 4 Mg at 1.79 to 1.89 Å. One Mg has 4 O at 1.79 to 1.96 Å, 1 Au at 2.37 Å and 2 Mg at 2.54 to 2.55 Å, and lies 0.80 Å from a site of Mg, which in the perfect crystal has 6 neighbours at a mean 2.10 Å. The host's other largest moves are O by 0.69 Å, O by 0.55 Å, O by 0.54 Å and Mg by 0.40 Å.", "nearest_atoms_Å": ["Au 0.04 1.61 0.04", "O -0.64 -0.98 -0.65", "Mg 0.59 -0.63 0.60", "O 0.64 -2.50 0.65", "Mg 0.21 -2.07 -1.92", "Mg -1.93 -2.06 0.20", "Mg -1.77 0.02 -1.78", "O 2.45 -0.08 0.29", "O 0.27 -0.08 2.46", "O 0.45 0.28 -2.27", "O -2.28 0.27 0.45", "Mg -2.24 2.18 0.33", "Mg 0.33 2.19 -2.24", "Mg 0.23 2.09 2.49", "Mg 2.48 2.09 0.25", "Mg 0.25 -2.27 2.51", "Mg 2.50 -2.28 0.26", "Mg 0.23 4.23 0.24", "O -1.91 2.12 -1.92"]}, "Bader_charges_and_volumes_in_r²SCAN": "Au -1.08 e and 23.1 Å³; O -1.63 e and 11.3 Å³; Mg +1.70 e and 4.1 Å³; the perfect host's Mg +1.74 e and 4.4 Å³; the perfect host's O -1.74 e and 14.1 Å³", "elastic_dipole_eV": {"r²SCAN": [51.6, 38.6, 51.6, -5.5, 0.4, -5.5], "HSE06": [51.5, 39.2, 51.5, -5.5, 0.4, -5.5], "PBEsol": [48.1, 37.2, 48.1, -5.1, 0.4, -5.1]}, "relaxation_volume_Å3": {"r²SCAN": 45.4, "HSE06": 45.5, "PBEsol": 45.3}, "relaxation_volume_with_the_Fermi_level_at_the_conduction_band_Å3": {"r²SCAN": 35.6, "HSE06": 35.2, "PBEsol": 35.5}}, "saddle": {"charge": -1, "net_spin_μB": 0, "structure_in_r²SCAN": {"point_group_within_0.1_Å": "1", "in_words": "One Au has 1 O at 2.32 Å and 6 Mg at 2.36 to 2.46 Å, and lies 0.27 Å from a site of O, which in the perfect crystal has 6 neighbours at a mean 2.10 Å. One O lies between the sites, with 2 Mg at 1.79 to 1.86 Å and 1 Mg at 2.04 Å. One O lies between the sites, with 4 Mg at 1.78 to 1.98 Å. A site of O, which in the perfect crystal has 6 neighbours at a mean 2.10 Å, is empty, with 2 Mg at 1.74 to 1.77 Å and 4 Mg at 2.29 to 2.51 Å from its middle. The host's other largest moves are Mg by 0.62 Å, Mg by 0.57 Å, O by 0.52 Å and O by 0.41 Å.", "nearest_atoms_Å": ["Au 1.48 1.41 -0.09", "O -0.55 0.45 -0.63", "O -0.50 -1.33 0.69", "Mg 1.26 -0.93 0.10", "Mg -2.20 -0.55 0.03", "Mg -0.49 -2.96 -0.05", "Mg -0.82 1.93 0.35", "Mg -0.44 -0.52 2.33", "Mg -0.41 -0.45 -2.25", "O -0.38 1.81 -2.52", "Mg 1.61 1.65 -2.43", "O -0.41 -2.92 2.43", "Mg 1.70 1.59 2.34", "Mg 3.91 1.57 0.07", "Mg 1.71 3.85 0.06"]}, "Bader_charges_and_volumes_in_r²SCAN": "Au -1.09 e and 22.6 Å³; O -1.55 e and 11.3 Å³; O -1.69 e and 11.8 Å³", "elastic_dipole_eV": {"r²SCAN": [30.7, 55.7, 59.4, -4.1, -2.0, -0.4], "HSE06": [31.2, 55.9, 59.2, -4.1, -2.0, -0.5], "PBEsol": [28.6, 52.9, 55.6, -3.4, -1.8, -0.6]}, "relaxation_volume_Å3": {"r²SCAN": 46.7, "HSE06": 46.8, "PBEsol": 46.5}, "relaxation_volume_with_the_Fermi_level_at_the_conduction_band_Å3": {"r²SCAN": 36.9, "HSE06": 36.5, "PBEsol": 36.8}}, "hop": {"largest_moves_between_its_ends": "O by (-2.0, 0.1, 0.4) Å and Mg by (-0.3, 0.4, 0.7) Å", "barrier_eV": {"r²SCAN": 0.99, "HSE06": 0.99, "PBEsol": 0.91}, "migration_dipole_eV": {"r²SCAN": [-16.6, 8.5, 12.1, -4.1, -2.0, -0.4], "HSE06": [-16.2, 8.5, 11.8, -4.1, -2.0, -0.5], "PBEsol": [-15.8, 8.4, 11.2, -3.4, -1.8, -0.6]}, "migration_volume_Å3": {"r²SCAN": 1.3, "HSE06": 1.3, "PBEsol": 1.3}, "slopes_of_the_barrier": {"meV_per_%_of_biaxial_strain": {"(0 0 1)": {"r²SCAN": 156, "HSE06": 152, "PBEsol": 143}, "(0 1 0)": {"r²SCAN": 96, "HSE06": 99, "PBEsol": 99}, "(1 0 0)": {"r²SCAN": -308, "HSE06": -306, "PBEsol": -294}}, "meV_per_%_of_strain_under_uniaxial_stress": {"[1 1 0]": {"r²SCAN": 79, "HSE06": 78, "PBEsol": 73}, "[1 -1 0]": {"r²SCAN": 69, "HSE06": 67, "PBEsol": 61}, "[1 0 -1]": {"r²SCAN": 24, "HSE06": 26, "PBEsol": 28}, "[0 1 1]": {"r²SCAN": -103, "HSE06": -103, "PBEsol": -102}, "[1 0 1]": {"r²SCAN": 67, "HSE06": 68, "PBEsol": 65}, "[0 1 -1]": {"r²SCAN": -189, "HSE06": -189, "PBEsol": -174}}}, "classical_rates_with_an_assumed_prefactor_of_1e13_per_s": {"at_400_°C": {"log10_of_hops_per_s": {"r²SCAN": 5.6, "HSE06": 5.6, "PBEsol": 6.2}, "factor_at_1_GPa_of_pressure": {"r²SCAN": 0.87, "HSE06": 0.87, "PBEsol": 0.87}, "range_of_the_methods_in_decades": 0.6}}}, "agreement_of_the_methods": "Each of the defect's volumes and slopes has 3 methods. Of the 14 that aren't close to zero, they agree on every sign, and their range is a median 4% of the largest size.", "series_in_r²SCAN": {"hydrostatic_pressure": {"volume_change_%": [-1.5, 0.0, 1.5], "pressure_GPa": [2.58, 0.0, -2.42], "lowest_form": {"mean_distance_from_Au_to_its_6_nearest_Mg_Å": [2.447, 2.458, 2.468]}, "saddle": {"mean_distance_from_Au_to_its_1_nearest_O_Å": [2.303, 2.317, 2.332]}, "barrier_eV": [1.011, 0.989, 0.971]}, "biaxial_strain_on_(0 0 1)_unless_another_is_named": {"strain_%": [-2.0, -1.0, 0.0, 1.0, 2.0], "stress_GPa": [-7.88, -3.7, 0.0, 3.26, 6.12], "volume_change_per_unit_strain": 1.39, "lowest_form": {"plane": ["(0 0 1)", "(0 0 1)", null, "(0 1 0)", "(0 1 0)"], "mean_distance_from_Au_to_its_6_nearest_Mg_Å": [2.439, 2.449, 2.458, 2.469, 2.48]}, "saddle": {"plane": ["(0 0 1)", "(0 0 1)", null, "(1 0 0)", "(1 0 0)"], "mean_distance_from_Au_to_its_1_nearest_O_Å": [2.299, 2.309, 2.317, 2.319, 2.318]}, "barrier_eV": [0.879, 0.918, 0.989, 0.872, 0.828]}, "uniaxial_stress_along_[1 1 0]_unless_another_is_named": {"strain_%": [-1.0, 0.0, 1.0], "stress_GPa": [-3.4, 0.0, 3.19], "volume_change_per_unit_strain": 0.66, "lowest_form": {"direction": ["[1 1 0]", null, "[1 0 1]"], "mean_distance_from_Au_to_its_6_nearest_Mg_Å": [2.456, 2.458, 2.462]}, "saddle": {"direction": ["[1 1 0]", null, "[0 1 -1]"], "mean_distance_from_Au_to_its_1_nearest_O_Å": [2.296, 2.317, 2.305]}, "barrier_eV": [1.011, 0.989, 0.886]}}, "run_times": ["r²SCAN relaxation and search for lower states of the perfect supercell, in the DFT code (160 atoms): 104 s on 8 vCPUs (AMD EPYC).", "r²SCAN relaxation and search for lower states, in the DFT code (161 atoms): 222 s on 8 vCPUs (AMD EPYC 9755).", "r²SCAN relaxations and searches for lower states under strain of the perfect supercell, in the DFT code, 7 runs (160 atoms): 143 to 324 s each on 8 vCPUs (AMD EPYC).", "r²SCAN relaxations and searches for lower states under strain, in the DFT code (161 atoms): 1,446 s on 8 vCPUs (AMD EPYC 9755).", "r²SCAN saddle search and search for lower states, in the DFT code (161 atoms): 705 s on 8 vCPUs (AMD EPYC 9755).", "r²SCAN saddle searches and searches for lower states under strain, in the DFT code (161 atoms): 1,593 s on 8 vCPUs (AMD EPYC 9755).", "HSE06 relaxation and search for lower states of the perfect supercell, in the DFT code (160 atoms): 27 s on one H100.", "HSE06 relaxation and search for lower states, in the DFT code (161 atoms): 27 s on one H100.", "HSE06 saddle search and search for lower states, in the DFT code (161 atoms): 26 s on one H100.", "PBEsol relaxation and search for lower states of the perfect supercell, in the DFT code (160 atoms): 60 s on 8 vCPUs (AMD EPYC).", "PBEsol relaxation and search for lower states, in the DFT code (161 atoms): 89 s on 8 vCPUs (AMD EPYC 9755).", "PBEsol saddle search and search for lower states, in the DFT code (161 atoms): 145 s on 8 vCPUs (AMD EPYC 9755)."]}